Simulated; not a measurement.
{"formula": "KTaO3", "space_group": "Pm-3m", "property": "relaxed structure and ground state", "method": {"name": "r²SCAN+D4", "program": "dft", "in_general": "The crystal is relaxed with density functional theory in a plane-wave PAW code, using r²SCAN+D4, with spin. That is r²SCAN, a meta-GGA functional, with the D4 correction for dispersion forces. DFT starts from a learned potential's guess (PET-MAD or PET-OMat) where that lies near the starting structure, and from the starting structure too where the guess goes far. A few collinear magnetic orders are tried wherever a moment survives, and the relaxation keeps the starting symmetry unless such an order lowers it. All this is at 0 K, for perfectly ordered crystals, without zero-point energy, spin–orbit coupling or a Hubbard U. D4 adds an attraction between pairs of atoms, whose strength goes by their elements, their numbers of neighbours and their estimated charges, and a term for triples. For many elements the pairs' strength can change abruptly with the number of neighbours, which put steps of up to 40 meV per atom in the energies of their measured crystals as we scaled the cells. Such steps turned up with Be, Na, Mg, K, Ca, Cr, Mn, Fe, Co, Ni, Rb, Sr, Tc, Ru, Pd, In, Sn, Cs, Ba, Eu, Re, Os, Tl and Pb, though seldom with some of them. Smaller ones, of up to about 7 meV per atom, also turned up with some of the other elements, most often Mo and W."}, "notes": ["The dispersion term of r²SCAN+D4 can change abruptly with an atom's number of neighbours. As we scaled measured crystals' cells, this put steps of up to 12 meV per atom in the energies of some with K. We didn't check this crystal or its elements' references for such a step. One could make its cell and energy wrong."], "structure": {"cell": {"a": 3.985}, "sites": [["K", "1a", 0, 0, 0], ["Ta", "1b", 0.5, 0.5, 0.5], ["O", "3c", 0, 0.5, 0.5]], "relaxed_in": "r²SCAN+D4", "starting_structure": "a measured one from the Crystallography Open Database", "before_relaxation": {"space_group": "Pm-3m", "cell": {"a": 3.988}, "sites": [["K", "1a", 0, 0, 0], ["Ta", "1b", 0.5, 0.5, 0.5], ["O", "3c", 0, 0.5, 0.5]]}}, "values": {"volume_Å3_per_atom": 12.66, "density_g_per_cm3": 7.03, "formation_energy_eV_per_atom": -2.964, "band_gap_eV": 2.63, "least_direct_gap_eV": 3.27, "magnetic_order": "none"}, "measured": ["Measured at 298 K: a = 3.988 Å (Zhurova et al., Acta Crystallographica B, 2000; COD 2102087). The relaxed volume is 0.2% smaller."], "notes_on_the_results": {"notes": ["Relaxed KTaO₃: space group Pm-3m, 5 atoms in the primitive cell, 12.66 Å³ per atom, 7.03 g/cm³", "Neighbours: K has 12 O at 2.82 Å [KO₁₂ cuboctahedron]. Ta has 6 O at 1.99 Å [TaO₆ octahedron]. O has 2 Ta at 1.99 Å (180° apart) and 4 K at 2.82 Å. The shortest K–Ta distance is 3.45 Å, K–K 3.99 Å and Ta–Ta 3.99 Å.", "Formation energy: −2.964 eV per atom, from bcc K (space group Im-3m), bcc Ta (space group Im-3m) and O₂ molecules.", "Magnetism: no moments survive from a start with parallel spins.", "Band gap (r²SCAN+D4): 2.63 eV, indirect, from R to Γ. The least direct gap is 3.27 eV, at Γ."]}, "run_times": {"this_calculation": ["r²SCAN+D4 single point, 2 runs (5 atoms): 2 s (686 k-points) and 4 s (128 k-points, spin-polarised) on 4 vCPUs.", "r²SCAN+D4 relaxation (5 atoms, 128 k-points, 4 steps): 4 s on 4 vCPUs (Intel Xeon).", "r²SCAN+D4 single point with band energies, 2 runs (5 atoms, 128 k-points): 1 s (bands at 4 k-points) and 2 s (bands at 44 k-points) on 4 vCPUs (AMD EPYC).", "Together these used 52 vCPU-seconds."]}}